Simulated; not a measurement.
{"formula": "BaRuO3", "space_group": "R-3m", "property": "relaxed structure and ground state", "method": {"name": "vdW-DF2", "program": "VASP 6.6.1", "in_general": "The crystal is relaxed with density functional theory in VASP, a plane-wave PAW code, using vdW-DF2, a nonlocal van der Waals functional, with spin. DFT starts from a learned potential's guess (PET-MAD or PET-OMat) where that lies near the starting structure, and from the starting structure too where the guess goes far. A few collinear magnetic orders are tried wherever a moment survives, and the relaxation keeps the starting symmetry unless such an order lowers it. All this is at 0 K, for perfectly ordered crystals, without zero-point energy, spin–orbit coupling or a Hubbard U. VASP gives the energies, forces and stresses, and our own optimiser moves the atoms and the cell, with the stress corrected for the finite cutoff.", "caveats": ["The ground state's runs didn't search the filling of the open d or f shell, so a state of lower energy, perhaps with a gap, may have been missed."]}, "structure": {"cell": {"a": 5.917, "c": 22.29}, "sites": [["Ba", "3a", 0, 0, 0], ["Ba", "6c", 0, 0, 0.2186], ["Ru", "3b", 0, 0, 0.5], ["Ru", "6c", 0, 0, 0.3831], ["O", "9e", 0.5, 0, 0], ["O", "18h", 0.1555, 0.8445, 0.5591]], "relaxed_in": "vdW-DF2", "starting_structure": "a calculated one from the Materials Project", "before_relaxation": {"space_group": "R-3m", "cell": {"a": 5.795, "c": 21.589}, "sites": [["Ba", "3a", 0, 0, 0], ["Ba", "6c", 0, 0, 0.2179], ["Ru", "3b", 0, 0, 0.5], ["Ru", "6c", 0, 0, 0.3831], ["O", "9e", 0.5, 0, 0], ["O", "18h", 0.156, 0.844, 0.5585]]}}, "values": {"volume_Å3_per_atom": 15.02, "density_g_per_cm3": 6.33, "formation_energy_eV_per_atom": -2.132, "band_gap_eV": 0.1, "least_direct_gap_eV": 0.22, "magnetic_order": "antiferromagnetic", "net_spin_moment_μB_per_formula_unit": 0.0, "largest_atomic_spin_moment_μB": 0.79}, "notes_on_the_results": {"notes": ["Relaxed BaRuO₃: space group R-3m, 15 atoms in the primitive cell, 15.02 Å³ per atom, 6.33 g/cm³", "Neighbours: Ba1 has 12 O (6 at 2.96 and 6 at 3.01 Å) [BaO₁₂ cuboctahedron]. Ba2 has 12 O (6 at 2.96 and 6 at 3.07 Å) [BaO₁₂ anticuboctahedron]. Ru1 has 6 O at 2.07 Å and 2 Ru at 2.61 Å [RuO₆ octahedron, angles 84 to 96°]. Ru2 has 6 O (3 at 2.04 and 3 at 2.05 Å) and 1 Ru at 2.61 Å [RuO₆ octahedron, angles 85 to 93°]. O1 has 2 Ru at 2.04 Å (180° apart) and 4 Ba (2 at 2.96 and 2 at 3.07 Å). O2 has 2 Ru at 2.05 and 2.07 Å (79° apart) and 4 Ba (2 at 2.96, 1 at 3.01 and 1 at 3.07 Å). The shortest Ba–Ru distance is 3.59 Å.", "Formation energy: −2.132 eV per atom, from bcc Ba (space group Im-3m), hcp Ru (space group P6_3/mmc) and O₂ molecules.", "Magnetism: antiferromagnetic, with no net moment. Spins are opposed in all of the Ru2–Ru2 pairs at 4.07 Å and in all at 5.21 Å. The spins form alternating (001) layers, 2.2 to 5.2 Å apart. The pairs that O bridges at over 140° are Ru–O–Ru at 4.07 Å (180°), all opposed. The moments within atomic spheres, whose radii are about 0.4 of each atom's shortest bond and so grow with it, are Ru1 −0.06; Ru2 0.79 and −0.72; O2 ±0.06 μB.", "This is the lowest state found from 16 collinear starts. On the structure relaxed from parallel spins, rougher runs with fewer k-points give the states these energies in meV per magnetic atom, by the share of pairs that are opposed: half of Ru1–Ru2 at 2.60 Å and all of Ru2–Ru2 at 4.07 Å, −2.3; all of Ru1–Ru2 at 2.60 Å and none of Ru2–Ru2 at 4.07 Å (0.6 μB on Ru), 0; half of Ru1–Ru2 at 2.60 Å and 2/3 of Ru2–Ru2 at 4.07 Å, +1.5. The order that ends lowest has all of Ru2–Ru2 at 4.07 Å opposed. With each relaxed and with the full k-points, this state lies 8.7 meV per magnetic atom below the state that parallel spins led to. Some spins of a parallel start turned over by themselves, so there is no relaxed parallel state to compare with. The list leaves out further states, from +6.6 up. The atoms that count as magnetic here are 2/3 of the Ru.", "Band gap (vdW-DF2): 0.10 eV, indirect, from Γ to the zone-boundary point k = (0.5, 0, 0.5). The least direct gap is 0.22 eV, at a point near k = (0.33, 0.01, 0.04). Here k is in the reciprocal axes of the conventional cell."]}, "run_times": {"this_calculation": ["VASP, vdW-DF2 single point, 24 runs: from 38 s (15 atoms, 25 k-points, spin-polarised, light settings) to 7.5 min (30 atoms, 54 k-points, spin-polarised, light settings) on 32 vCPUs, summing to 89 min.", "The learned potential PET-OMat, finite-difference Hessian to precondition DFT's relaxation, 7 runs: from 10 s (15 atoms) to 16 s (30 atoms) on 4 vCPUs, summing to 87 s.", "VASP, vdW-DF2 relaxation, 7 runs (spin-polarised): from 7.7 min (15 atoms, 108 k-points, 4 steps) to 71 min (30 atoms, 128 k-points, 3 steps) on 32 vCPUs, summing to 3.7 h.", "VASP, vdW-DF2 single point with band energies (15 atoms, 256 k-points, bands at 150 k-points, spin-polarised): 13 min on 32 vCPUs (AMD EPYC).", "Together these used 173 vCPU-hours."]}}